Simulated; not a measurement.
{"formula": "Cs2SrPuO4", "space_group": "P2/m", "property": "refractive index and optical absorption", "method": {"name": "r²SCAN by independent particles, moved to HSE06's gap, without excitons, local fields, phonons or spin–orbit coupling", "program": "dft", "known_error": "We have no test on magnets, and in our tests on 54 other crystals with direct gaps over 1.2 eV, it missed the refractive index measured below the gap by 3% on average."}, "notes": ["Spin–orbit coupling, which is left out, splits a partly filled f shell, and may change the gap and this spectrum markedly.", "The onsets share the error of HSE06's gap. We have no test on such magnets, and in our tests on four magnetic dioxides of actinides HSE06 missed the measured gap by 0.3 eV on average.", "The remaining notes are on the crystal's structure and ground state.", "A partly filled 5f shell has several states in r²SCAN, and a calculation can end in one that is up to 0.1 eV per atom above the lowest, with another gap and another ranking of the magnetic orders.", "r²SCAN puts the filled 5f levels of plutonium too high and the empty ones too low, so the real gap may be much wider than r²SCAN's, as it was by 1.5 to 2 eV in our tests of three dioxides.", "With spin–orbit coupling a gap in r²SCAN is usually too narrow, so it needn't be nearer the real one than the gap without.", "r²SCAN can choose the wrong magnetic order, or give one to a crystal that really has none."], "caution": "Some of these results are doubtful; see the notes after them.", "structure": {"cell": {"a": 6.371, "b": 3.675, "c": 7.185, "beta": 107.88}, "sites": [["Cs", "1a", 0, 0, 0], ["Cs", "1e", 0.5, 0.5, 0], ["Sr", "1f", 0, 0.5, 0.5], ["Pu", "1g", 0.5, 0, 0.5], ["O", "2m", 0.2652, 0, 0.6652], ["O", "2n", 0.2991, 0.5, 0.3289]], "relaxed_in": "r²SCAN", "starting_structure": "a calculated one from the Alexandria database"}, "values": {"refractive_index_at_long_wavelengths": 1.91, "electronic_permittivity": 3.64, "refractive_index_at_589_nm": 1.95, "refractive_index_at_589_nm_by_polarisation": {"at 43° from c": 1.88, "along b": 1.96, "at 25° from a": 2.01}, "birefringence_at_long_wavelengths": 0.111, "birefringence_at_589_nm": 0.126, "abbe_number": 26, "onset_of_direct_absorption_at_1_per_μm_eV": 3.11, "onset_above_band_gap_eV": 0.05, "onset_of_direct_absorption_at_10_per_μm_eV": 4.88, "direct_absorption_at_589_nm_per_μm": 0, "efficiency_of_an_ideal_solar_cell_0.5_μm_thick_by_direct_absorption_percent": 2.9}, "ground_state": {"method": "r²SCAN", "program": "dft", "energy_above_hull_meV_per_atom": 0, "magnetic_order": "antiferromagnetic"}, "notes_on_the_results": {"notes": ["Every transition is moved up by 1.64 eV, which makes the least direct gap 3.06 eV, as in HSE06. That is also its band gap.", "The transition across r²SCAN's least direct gap is weak: its Kane energy 2|p|²/m is 0.02 eV, as a mean over polarisations. No transition at that point up to 3.0 eV higher has a mean Kane energy of 1 eV.", "The polarisations' onsets lie close together: their spread, from where one reaches 1 per μm to where all do, is 0.05 eV.", "Up to 10 eV, the mean ε₂, smoothed by 0.1 eV, has peaks of 3.7 at 6.7 eV and 3.2 at 8.5 eV.", "Sunlight (AM1.5G) offers 1.6 mA/cm² above the band gap of 3.06 eV, of which a film 500 nm thick on a mirror, with no reflection at its front, absorbs 1.2. With only the radiative loss of a perfect absorber with that gap, a film's efficiency would be 2.9%. That is as uncertain as the absorption near the edge.", "The shift exceeds the gap that it corrects, so the strength of the absorption near the edge is uncertain. Where that absorption is strong, the index is uncertain too, even at long wavelengths. In a magnet one shift for all transitions is crude, and those within an ion's own shell, which colour many such crystals, are missing. With Pu, spin–orbit coupling could lower the edge by anything from almost nothing to about 1.2 eV, and no value from this spectrum is corrected for that. If p, d or f levels of Pu form a band edge, spin–orbit coupling mixes them, which can brighten a weak or forbidden transition, though not one that parity forbids. r²SCAN misplaces the f levels of Pu, so the transitions from or to them are unreliable.", "The remaining notes are on the crystal's structure and ground state.", "The ground state's moments on plutonium are the spins alone, without the orbital moments that spin–orbit coupling brings. The real moments on plutonium, and their order, may be quite different, or they may vanish."]}, "run_times": {"this_property": ["HSE06 single point with band energies, 2 runs (16 atoms, 3×3×3 k-mesh, bands at 5 k-points, spin-polarised): 4.8 to 6.8 min each on 16 vCPUs (Intel Xeon).", "PBEsol+U single point, 2 runs (16 atoms, 2×2×2 k-mesh, spin-polarised): 11 to 22 s each on 4 vCPUs (Intel Xeon).", "PBEsol+U search for the lowest filling of the orbitals (16 atoms, 2×2×2 k-mesh, spin-polarised, light settings): 2.3 min on 4 vCPUs (Intel Xeon).", "r²SCAN single point with independent-particle optics, 2 runs (16 atoms, 120 k-points, spin-polarised): 45 s (1 k-point for the optics, 57 empty bands) and 6.8 min (96 empty bands, k·p interpolation between the k-points) on 16 vCPUs.", "Together these used 5.3 vCPU-hours."]}}